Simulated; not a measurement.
{"formula": "Mg3Al2Si3O12", "space_group": "Ia-3d", "property": "the gap and the moments in a hybrid functional", "method": {"name": "a hybrid functional, starting from the crystal as relaxed in r²SCAN", "program": "dft", "settings": {"hybrid": "PBE0"}, "run_in": "PBE0", "as_run": ["The DFT code calculated the crystal as relaxed in r²SCAN, with no atom moved, in PBE0, which has 25% exact exchange at every range, with the rest of exchange and correlation from PBE."], "in_general": "Bands and any moments are made self-consistent in the hybrid from the ground state's magnetic order, with atoms held and without spin–orbit coupling. The less a crystal screens, the more exact exchange it needs. In our tests against 125 nonmagnetic solids' measured gaps, HSE06 was mostly nearer where PBE0 gave under 5 eV, which averaged 0.5 too wide. PBE0 was nearer above. Beyond 6.5 eV both fell short. The DFT code gives the levels and the moments, and our own scripts find the band edges among them."}, "notes": ["The DFT code calculated the crystal as relaxed in r²SCAN, with no atom moved, in PBE0, which has 25% exact exchange at every range, with the rest of exchange and correlation from PBE."], "structure": {"cell": {"a": 11.449}, "sites": [["Mg", "24c", 0.125, 0, 0.25], ["Al", "16a", 0, 0, 0], ["Si", "24d", 0.375, 0, 0.25], ["O", "96h", 0.033, 0.5506, 0.3467]], "relaxed_in": "r²SCAN", "starting_structure": "a measured one from the Crystallography Open Database"}, "values": {"band_gap_by_PBE0_in_eV": 7.81}, "notes_on_the_results": {"notes": ["Band gap (PBE0): 7.81 eV, indirect, from H to Γ. The least direct gap is 7.86 eV, at Γ. r²SCAN's own gap is 6.04 eV, and its least direct gap is 6.09 eV."]}, "run_times": {"this_calculation": ["PBE0 single point with band energies (80 atoms, 2×2×2 k-mesh, bands at 1 k-point): 35 s on 32 vCPUs (Intel Xeon)."]}}